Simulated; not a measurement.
{"formula": "HfNb4Sb4", "space_group": "I4/m", "property": "relaxed structure and formation energy", "method": {"name": "r²SCAN", "program": "dft", "known_error": "On compounds other than oxides and halides in our tests, it missed measured formation enthalpies by 0.06 eV per atom and volumes by 1.6% on average. Its competing phases and elements may have used any of our builds. Put on one zero, their energies agreed within 0.13 meV per atom in nine of ten, but about one magnetic run in fifty ended in another state."}, "notes": ["A learned potential took the relaxation's first steps, and DFT finished it. No distortion of lower symmetry was looked for, except any that an order of spins or orbitals brings, so the crystal may be unstable against one.", "The values with spin–orbit coupling rest on a further run, with no atom moved. All the others leave it out.", "The hull is built from a list of measured and predicted phases of these elements, in the same method. Most of those were relaxed by a learned potential and then loosely by DFT, which in a few left the potential's cell as it was.", "In our tests the cohesive energies of 22 transition metals missed by 0.4 eV per atom on average, and a compound carries its elements' errors in proportion.", "The states at the Fermi level are averaged over about 0.1 eV.", "The formation energy is relative to hcp Hf, bcc Nb and rhombohedral Sb.", "Our list of phases has no other structure of this formula, so none was compared."], "values": {"formation_energy_eV_per_atom": -0.372, "energy_above_hull_meV_per_atom": 52, "cohesive_energy_eV_per_atom": 5.07, "band_gap_eV": 0.0, "states_at_fermi_level_per_eV_per_atom": 0.43, "unenhanced_sommerfeld_coefficient_mJ_per_K2_per_mol_of_atoms": 1.02, "density_g_per_cm3": 8.76, "volume_Å3_per_atom": 21.85, "magnetic_order": "none", "formation_energy_with_spin_orbit_eV_per_atom": -0.373, "band_gap_with_spin_orbit_eV": 0.0, "states_at_fermi_level_with_spin_orbit_per_eV_per_atom": 0.44, "dimensions_of_bonding": 3, "is_polar": false, "nearest_neighbours_Å": {"Nb–Sb": 2.8, "Hf–Nb": 3.05}, "neighbours": {"Hf": "8 Nb at 3.05 Å, 4 Sb at 3.09 Å and 2 Hf at 3.58 Å", "Nb": "5 Sb (1 at 2.80, 2 at 2.83 and 2 at 2.85 Å), 2 Hf at 3.05 Å and 6 Nb (2 at 3.23, 2 at 3.50 and 2 at 3.58 Å)", "Sb": "5 Nb (1 at 2.80, 2 at 2.83 and 2 at 2.85 Å) and 1 Hf at 3.09 Å"}, "shortest_distances_of_other_pairs_Å": {"Sb–Sb": 3.58}, "lowest_mixture_of_other_formulas": [{"formula": "Nb5Sb4", "space_group": "I4/m", "share_of_atoms": 0.714, "formation_energy_eV_per_atom": -0.367, "structure_is_from": "the Materials Project"}, {"formula": "HfSb", "space_group": "Cmcm", "share_of_atoms": 0.222, "formation_energy_eV_per_atom": -0.624, "structure_is_from": "the Materials Project"}, {"formula": "Nb3Sb", "space_group": "Pm-3n", "share_of_atoms": 0.064, "formation_energy_eV_per_atom": -0.364, "structure_is_from": "the Materials Project"}], "energy_above_that_mixture_meV_per_atom": 52}, "structure": {"cell": {"a": 10.485, "c": 3.577}, "sites": [["Hf", "2a", 0, 0, 0], ["Nb", "8h", 0.3064, 0.3655, 0], ["Sb", "8h", 0.0505, 0.2899, 0]], "relaxed_in": "r²SCAN", "before_relaxation": {"source": "a calculated one, made by putting other elements into a structure from the Materials Project or the Crystallography Open Database and relaxing it with the learned potential PET-OMat", "space_group": "I4/m", "cell": {"a": 10.5, "c": 3.609}, "sites": [["Hf", "2a", 0, 0, 0], ["Nb", "8h", 0.3077, 0.3661, 0], ["Sb", "8h", 0.0501, 0.2909, 0]]}}, "notes_on_the_results": {"notes": ["No lower state came from starting with parallel or opposed spins."]}, "run_times": {"relaxation_and_ground_state": ["The learned potential PET-MAD, first guess at the structure, which DFT may not use (9 atoms): 11 s on 4 vCPUs (AMD EPYC).", "r²SCAN single point, 12 runs: from 7 s (9 atoms, 81 k-points, spin-polarised) to 90 s (18 atoms, 96 k-points, spin-polarised, light settings) on 4 vCPUs, summing to 6.3 min.", "r²SCAN relaxation (9 atoms, 192 k-points, 7 steps): 8 s on 16 vCPUs (AMD EPYC).", "r²SCAN single point with band energies (9 atoms, 324 k-points, bands at 166 k-points): 57 s on 4 vCPUs (Intel Xeon Platinum 8488C).", "r²SCAN single point with density of states (9 atoms, 135 k-points, 1,080-point k-mesh for the density of states): 41 s on 4 vCPUs (Intel Xeon Platinum 8259CL).", "r²SCAN+SOC single point with density of states (9 atoms, 135 k-points, 1,080-point k-mesh for the density of states): 66 s on 4 vCPUs (Intel Xeon 6975P-C).", "Together these used 39 vCPU-minutes."]}}